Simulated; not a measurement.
{"step": "Ti(C2H4)CpCl2* → TiCpCl2* + C2H4*", "abbreviations": {"Cp": "cyclopentadienyl, C5H5"}, "face": "Al₃Ti(110)", "about": "Part of a network of reactions for the thermal atomic layer deposition of Al3Ti on itself. The slab was cut from the crystal at rev-vdW-DF2's lattice (a = 3.833, c = 8.610 Å), and is 8.1 Å thick, with its lowest 57% of atoms held and Al outermost. In rev-vdW-DF2 it had the lowest surface energy of 23 endings of 9 low-index faces that aren't polar, each in its smallest cell, at chemical potentials midway between those of the film's equilibria with its two neighbouring solids. In rev-vdW-DF2's tests of this slab with Cl, CO and an adatom, a finer k-mesh than the energies' moved an energy of adsorption by up to 0.03 eV (1.9%), a wider cell (where the site was the same) by 0.007 eV (0.5%), and more held layers by 0.07 eV (4.5%), where the percentages are of those energies' mean size.", "method": "Plane-wave PAW DFT in our DFT code. rev-vdW-DF2 made the structures and vibrations, from starts that learned potentials proposed, and r²SCAN+rVV10, optB88-vdW and RPBE are single points on those structures. optB88-vdW is close kin to rev-vdW-DF2, so their agreement shows little, and RPBE has no dispersion, so it binds large fragments too weakly. A star marks what is adsorbed. Each fragment is alone in its cell on a clean face, where a film that grows is crowded and rough. Energies are electronic, with no zero-point energy unless they say so. The slab is Al88Ti24, with its lowest 64 atoms held, in a cell of 1.87 nm² by 27.5 Å, with a dipole correction. Its k-mesh is 2×2 shifted for structures and 2×2 shifted for energies, which are extrapolated from a Gaussian smearing of 0.2 eV. Each energy had a search for lower electronic states. rev-vdW-DF2's also tested for a magnet, and the other methods have spin only where it found one. Wavenumbers are with the slab held still, so by the reduced mass the stretch of a bond to one of its atoms is too low, by up to about half where that atom is much the lighter. Reactants and products are each at their lowest found, and apart, from runs that aren't among those timed here. Atoms count as bonded within 1.22 times the sum of their covalent radii plus 0.1 Å, and hollows of different stacking aren't told apart.", "search": "The learned potential PET-MAD began 32 scans, and refined the lowest, which it also tried at 24 other places. Another learned potential climbed from 32 copies of the lowest tops. DFT tried 3 of the lowest paths, and a lower one may exist. Moves between sites and conformers are taken to be faster than the step. One calculator jumped between all these structures, which is the likely cause of any warning on its trajectory's energy.", "known_errors": ["Against 15 barriers of small molecules on Ru, Rh, Ir and NiAl, derived from measurements (three are those of functionals that match molecular beams, one of them RPBE), the mean absolute error was 0.41 eV (46% of the mean size) in rev-vdW-DF2, 0.50 (55%) in r²SCAN+rVV10, 0.35 (39%) in optB88-vdW and 0.16 (18%) in RPBE. On average rev-vdW-DF2 put the 7 from the gas 0.56 eV (77%) too low, the 5 splittings on the surface 0.29 eV (31%) too low and the 3 recombinations 0.28 eV (22%) too high. In rev-vdW-DF2, 29 differences between them of over 0.2 eV (0.87 on average) were 58% off, and 86% had the right sign. So rev-vdW-DF2 missed our pass mark (0.2 eV and 25%, with differences under 50% off and 85% right in sign). RPBE met it. Trends between faces are barely tested. No measured case had a halogen, a precursor or a large ligand, or was on Mo or a silicide.", "In all 26 whole reactions that were checked against tabulated enthalpies (of metal halides, carbonyls and RuO₄), all four methods put the way from the gaseous precursor to the film too far uphill, by a mean 1.6 to 1.9 eV a molecule (47% to 57% of the mean size). Their spread doesn't show this error, and how it's shared among the steps is unknown.", "A random 162 steps were searched again on PET-MAD alone, about three times as hard and from another seed. In rev-vdW-DF2 its top was over 0.1 eV lower (about 14% of a typical barrier) in 24, and that much higher in 11. Only 10 of the lower ones were converged saddles that lead to the products, and those were at most 0.5 eV lower.", "As a test of the program alone, VASP made r²SCAN+rVV10 single points on the same structures for 1099 steps of smaller fragments without spin. Its barriers differed from our DFT code's by a mean 0.004 eV (0.6% of their mean size), and by at most 0.03."], "outcome": "The top is a saddle that was converged on DFT's forces, with a negative curvature along its mode. DFT relaxations from its two sides gave the structures before and after it. Those could stop at 0.05 eV/Å, so either may be a shelf and no true minimum.", "top_above_the_reactants_eV": {"rev-vdW-DF2": 0.55, "r²SCAN+rVV10": 0.4, "optB88-vdW": 0.45, "RPBE": -0.02, "range": "0.57 eV, 161% of their mean size (0.15 eV without RPBE)"}, "reaction_energy_eV": {"rev-vdW-DF2": -0.57, "r²SCAN+rVV10": -0.76, "optB88-vdW": -0.57, "RPBE": -0.79, "range": "0.22 eV, 33% of their mean size (0.19 eV without RPBE)", "signs": "agree"}, "rates": {"about": "By transition-state theory, at kT/h over the highest in free energy of the top and the two sides, with no tunnelling, diffusion or count of equivalent paths. Where two fragments meet, a constant is per site, and is to be multiplied by both coverages. The adsorbate's atoms vibrate harmonically on a rigid slab, with imaginary modes and those under 50 cm⁻¹ raised to that, which understates the entropy of what is loosely bound.", "°C": [200, 300, 400], "forward": {"rev-vdW-DF2_zero_point_change_to_the_top_eV": 0.08, "rev-vdW-DF2_prefactor_over_the_top_at_300_°C_per_s": "1.9e+14", "log10_rate_constant_per_s": {"rev-vdW-DF2": [7.4, 8.7, 9.5], "r²SCAN+rVV10": [9.0, 10.0, 10.7], "optB88-vdW": [8.5, 9.6, 10.3], "RPBE": [13.0, 13.1, 13.1], "range": [5.6, 4.4, 3.6], "range_without_RPBE": [1.6, 1.3, 1.2]}}, "backward": {"rev-vdW-DF2_zero_point_change_to_the_top_eV": 0.03, "rev-vdW-DF2_prefactor_over_the_top_at_300_°C_per_s": "1.3e+14", "log10_rate_constant_per_s": {"rev-vdW-DF2": [1.7, 4.0, 5.5], "r²SCAN+rVV10": [1.3, 3.6, 5.2], "optB88-vdW": [2.8, 4.9, 6.3], "RPBE": [4.9, 6.4, 7.5], "range": [3.6, 2.8, 2.3], "range_without_RPBE": [1.5, 1.3, 1.1]}}}, "in_rev-vdW-DF2": {"apart": {"Ti(C2H4)CpCl2*": "Ti to 4 Al and 1 Ti; C to 1 Al (×3); Cl to 1 Al (×2)", "TiCpCl2*": "Ti to 4 Al and 1 Ti; Cl to 1 Al (×2)", "C2H4*": "C to 1 Al (×2)"}, "along_the_path": {"before": {"eV_against_the_top_on_the_structures_mesh": -0.07, "parting_Ti1–C2_Å": 2.44, "bonded": "Ti to 1 Al; Cl to 1 Al (×2)"}, "top": {"eV_against_the_top_on_the_structures_mesh": 0.0, "parting_Ti1–C2_Å": 3.01, "bonded": "Ti to 1 Al; Cl to 1 Al (×2)"}, "after": {"eV_against_the_top_on_the_structures_mesh": -0.89, "parting_Ti1–C2_Å": 5.4, "bonded": "Ti to 4 Al and 1 Ti; Cl to 1 Al (×2)"}}, "at_the_top": {"bonds_to_the_slab_Å": {"Ti1–Al(s)": [2.85], "Cl18–Al(s)": [2.4], "Cl19–Al(s)": [2.37]}, "own_bonds_Å": {"C2–C5": 1.34, "Ti1–C8": 2.35, "Ti1–C10": 2.39, "C8–C10": 1.43, "Ti1–C12": 2.39, "C10–C12": 1.42, "Ti1–C14": 2.36, "C12–C14": 1.42, "Ti1–C16": 2.34, "C8–C16": 1.42, "C14–C16": 1.42, "Ti1–Cl18": 2.49, "Ti1–Cl19": 2.44}, "bader_charge_e": -0.67, "bader_charges_e": {"Ti1": 1.4, "C2": -0.09, "C5": -0.07, "C8": -0.15, "C10": -0.17, "C12": -0.12, "C14": -0.14, "C16": -0.14, "Cl18": -0.81, "Cl19": -0.8}, "work_function_eV": {"clean": 4.31, "with_it": 3.92}, "moment_of_the_cell_μB": 1.05, "largest_move_of_a_slab_atom_Å": 0.14, "wavenumbers_cm-1": "52i 39 45 46 69 81 83 112 116 140 143 152 167 196 200 207 246 285 303 322 356 585 589 788 798 808 819 826 830 881 897 921 935 1004 1008 1011 1055 1057 1124 1207 1250 1325 1361 1365 1415 1422 1427 1597 3033 3051 3113 3114 3122 3140 3144 3148 3160", "structure_Å": "Ti1 0.00 0.00 2.54; C2 -0.17 2.35 4.41; H3 0.74 2.08 4.93; H4 -1.12 2.01 4.84; C5 -0.16 3.18 3.35; H6 0.78 3.58 2.96; H7 -1.08 3.49 2.86; C8 1.19 -1.85 3.37; H9 2.14 -2.11 2.91; C10 -0.09 -2.35 2.99; H11 -0.29 -3.13 2.26; C12 -1.05 -1.72 3.82; H13 -2.13 -1.87 3.75; C14 -0.38 -0.85 4.71; H15 -0.85 -0.24 5.47; C16 1.01 -0.93 4.44; H17 1.80 -0.38 4.94; Cl18 2.25 1.03 2.35; Cl19 -2.33 0.72 2.43; Al(s) -0.07 -1.42 0.08; Al(s) 2.51 1.85 0.11; Al(s) -2.24 0.26 0.10"}}, "notes": ["Whatever has over nine atoms other than H is in a wider cell than the rest. Each energy is taken against its own cell's clean slab."], "doubts": ["Some of these results are doubtful; see the notes after them."], "notes_on_the_results": {"doubts": ["TiCpCl2* has a moment in r²SCAN+rVV10 that differs from rev-vdW-DF2's by over 2 μB, so that energy may include the slab's own magnetism."]}, "run_times": ["a search for a fragment's poses with the learned potential PET-MAD (131 atoms): 978 s on 16 vCPUs (AMD EPYC).", "a search for a step's saddles with the learned potential PET-MAD (131 atoms): 3,579 s on 16 vCPUs (Intel Xeon).", "rev-vdW-DF2 search for a saddle and its ends in our DFT code, with the learned potential PET-MAD choosing the steps, 2 runs (131 atoms): 1,598 to 5,354 s each on 16 vCPUs (Intel Xeon).", "rev-vdW-DF2 relaxation of a slab in our DFT code (112 atoms): 39 s on 16 vCPUs (AMD EPYC).", "rev-vdW-DF2 single point on a slab in our DFT code, with a search for lower electronic states, 3 runs (112 to 131 atoms): 21 to 636 s each on 16 vCPUs (AMD EPYC, Intel Xeon).", "r²SCAN+rVV10 single point on a slab in our DFT code, with a search for lower electronic states, 2 runs (112 to 131 atoms): 121 to 790 s each on 16 vCPUs (AMD EPYC).", "optB88-vdW single point on a slab in our DFT code, with a search for lower electronic states, 2 runs (112 to 131 atoms): 41 to 341 s each on 16 vCPUs (AMD EPYC, Intel Xeon).", "RPBE single point on a slab in our DFT code, with a search for lower electronic states, 2 runs (112 to 131 atoms): 27 to 328 s each on 16 vCPUs (AMD EPYC, Intel Xeon).", "searches for saddles and their ends with a learned potential, and not DFT (131 atoms): 46 s on one shared H100.", "rev-vdW-DF2 force constants of an adsorbate by finite differences in our DFT code, 4 runs (131 atoms): 1,214 to 1,839 s each on 16 vCPUs (AMD EPYC, Intel Xeon)."]}